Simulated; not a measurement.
{"material": "amorphous Mg₀.₇Nb₀.₃O₁.₂₄N₀.₁₄ on GaN", "family": "amorphous insulators on GaN and silicon carbide", "design": {"channel": "GaN", "host": "Mg", "guest": "Nb", "share": 0.3, "nitrogen": 0.1}, "what": "one cell of amorphous Mg₀.₇Nb₀.₃O₁.₂₄N₀.₁₄", "formula": "Mg35Nb15N7O62", "method": "Quenched from the melt with the learned potential PET-MAD, which also gave the vibrations, and relaxed with its cell in r²SCAN (our DFT code). The gap with vibrations is from one snapshot, so its difference from the gap at rest is noisy. A gap is at Γ. It passes over one filled level for every 20 anions, and up to as many empty ones that are spread over fewer than ten atoms. The optical permittivity is from r²SCAN in VASP.", "check_against_measurements": {"summary": "Barriers for holes were compared with 18 photoemission values from three groups, mostly of simple oxides on GaN. A change of insulator within one group's values was 0.63 eV off, against 1.03 eV for predicting no change, but among the metal oxides alone it was hardly better than predicting no change. Barriers for electrons failed the same check (1.6 eV off, no better than no change), and oxynitrides, the interface's own dipole and the other properties are unchecked.", "properties": {"barrier for holes": {"bar": "missed, with an error in a change of 0.63 eV, where 0.5 was allowed and predicting no change gives 1.03", "least_change_taken_as_resolved": "0.65 eV"}}, "failed": {"barrier for electrons": "an error in a change of 1.63 eV, against a bar of 0.50 and 1.60 for predicting no change"}}, "known_limit": "Against 12 measured cases on GaN and SiC, ten of this method's conduction edges were within about 0.8 eV, as often high as low. MgO's was about 3 eV too low, and that of an oxide of Al and Ti 1.5 eV too high. So a change in the barrier for electrons between insulators was no better than predicting none.", "caveats": ["By our own rule, a cell is partly crystallised if its cations' strongest Bragg peak is over half a perfect crystal's. Glassy ones have 0.15 to 0.4 of it, and some lie between.", "The hybrid's gaps of these glasses can miss those of real films by about 2 eV either way. Silica's is 9.9 eV against a measured 8.9 (Afanas'ev and Stesmans, 2000), and MgO's barriers on GaN are 2.3 eV for holes and 0.1 for electrons, against a measured 1.2 and 2.8 (Supardan and colleagues, 2019)."], "quench_ps": 15.0, "partly_crystallised": false, "density_g_cm3": 3.857, "optical_permittivity_zz": 3.837, "gap_ev": {"r2scan": 3.309, "hse06": 4.266, "dielectric_dependent_pbe0": 5.115, "dielectric_dependent_pbe0_with_vibrations": 4.954}, "cations": {"Mg": {"anions_around": 4.857, "median_bond_angstrom": 2.05}, "Nb": {"anions_around": 5.8, "median_bond_angstrom": 1.995}}, "largest_force_left_ev_angstrom": 0.046, "structure_from_learned_potential": {"lattice_angstrom": [[11.285, 0.0, 0.0], [0.0, 11.285, 0.0], [0.0, 0.0, 11.285]], "sites_fractional": [["O", 0.4393, 0.0316, 0.5909], ["O", 0.4651, 0.7322, 0.9114], ["Nb", 0.8315, 0.6152, 0.5059], ["O", 0.0346, 0.2543, 0.3442], ["Mg", 0.3489, 0.5896, 0.8764], ["Mg", 0.4368, 0.8353, 0.2111], ["Mg", 0.763, 0.1284, 0.4983], ["Mg", 0.7404, 0.1912, 0.1677], ["O", 0.3695, 0.897, 0.3575], ["Nb", 0.1428, 0.2151, 0.475], ["O", 0.6375, 0.5157, 0.1664], ["Mg", 0.3392, 0.7351, 0.4366], ["Nb", 0.9592, 0.0737, 0.2702], ["O", 0.9125, 0.4067, 0.982], ["Mg", 0.5445, 0.1034, 0.0332], ["Mg", 0.5007, 0.9317, 0.4641], ["Mg", 0.6191, 0.3522, 0.5898], ["O", 0.2289, 0.2002, 0.7508], ["O", 0.4937, 0.491, 0.6347], ["Mg", 0.4808, 0.36, 0.8197], ["O", 0.2427, 0.6918, 0.7778], ["Mg", 0.3791, 0.4617, 0.5033], ["O", 0.6128, 0.6514, 0.7455], ["Mg", 0.3044, 0.1459, 0.8951], ["O", 0.3132, 0.4337, 0.7979], ["O", 0.491, 0.3203, 0.4437], ["Mg", 0.9199, 0.3885, 0.6109], ["Nb", 0.566, 0.6349, 0.577], ["O", 0.5076, 0.6844, 0.1432], ["O", 0.2045, 0.0799, 0.5452], ["O", 0.7162, 0.0487, 0.0782], ["O", 0.7996, 0.872, 0.7864], ["O", 0.3274, 0.6645, 0.2717], ["Mg", 0.3423, 0.1699, 0.6102], ["O", 0.6901, 0.7779, 0.9942], ["O", 0.1337, 0.3257, 0.0627], ["O", 0.0527, 0.3305, 0.8189], ["O", 0.9376, 0.926, 0.9815], ["O", 0.1961, 0.8814, 0.9173], ["Mg", 0.7002, 0.6659, 0.2479], ["Mg", 0.949, 0.7535, 0.2352], ["Mg", 0.1002, 0.5624, 0.3883], ["Nb", 0.1905, 0.3668, 0.7124], ["Nb", 0.0675, 0.9207, 0.5628], ["N", 0.7345, 0.753, 0.575], ["O", 0.1358, 0.5083, 0.2277], ["O", 0.4831, 0.9476, 0.0811], ["O", 0.8453, 0.636, 0.1355], ["Mg", 0.7629, 0.8734, 0.3729], ["N", 0.3947, 0.3956, 0.2071], ["Mg", 0.6482, 0.9007, 0.1171], ["Mg", 0.2496, 0.443, 0.108], ["Nb", 0.7933, 0.4708, 0.0919], ["O", 0.2228, 0.8389, 0.5732], ["O", 0.8889, 0.925, 0.2547], ["O", 0.5507, 0.1998, 0.2017], ["O", 0.0659, 0.0215, 0.4007], ["O", 0.6368, 0.1049, 0.8772], ["Mg", 0.7109, 0.5179, 0.7812], ["Mg", 0.8941, 0.7251, 0.7331], ["O", 0.8583, 0.5412, 0.6921], ["Nb", 0.1557, 0.6612, 0.6363], ["O", 0.4624, 0.7741, 0.5641], ["Mg", 0.2369, 0.0015, 0.3177], ["O", 0.8346, 0.7058, 0.3595], ["O", 0.8183, 0.1542, 0.3309], ["O", 0.0524, 0.7696, 0.0848], ["O", 0.7828, 0.2993, 0.5311], ["O", 0.0986, 0.7241, 0.3127], ["Mg", 0.5229, 0.354, 0.0738], ["O", 0.0288, 0.2464, 0.5973], ["N", 0.0116, 0.7507, 0.595], ["O", 0.2715, 0.8339, 0.1249], ["Mg", 0.3703, 0.8904, 0.6735], ["Mg", 0.0396, 0.3639, 0.2076], ["O", 0.2379, 0.5982, 0.4999], ["O", 0.1207, 0.1075, 0.9479], ["Mg", 0.8013, 0.02, 0.9236], ["O", 0.6659, 0.9764, 0.4703], ["O", 0.9733, 0.6672, 0.8737], ["N", 0.0951, 0.5095, 0.6793], ["O", 0.2878, 0.1733, 0.3345], ["Nb", 0.43, 0.2629, 0.3006], ["Mg", 0.7348, 0.2563, 0.8803], ["Mg", 0.3726, 0.8803, 0.9655], ["O", 0.4748, 0.5931, 0.4271], ["Nb", 0.1974, 0.691, 0.1763], ["Mg", 0.6294, 0.8011, 0.8309], ["Mg", 0.1326, 0.7138, 0.9195], ["Mg", 0.8741, 0.7455, 0.9944], ["O", 0.1143, 0.0139, 0.1823], ["N", 0.9419, 0.1784, 0.127], ["O", 0.234, 0.6008, 0.0215], ["Nb", 0.0929, 0.9463, 0.0274], ["Mg", 0.9788, 0.4971, 0.8352], ["O", 0.8914, 0.1684, 0.8709], ["O", 0.5816, 0.9076, 0.711], ["Mg", 0.466, 0.5543, 0.2592], ["O", 0.6327, 0.8244, 0.2703], ["N", 0.2486, 0.332, 0.5419], ["O", 0.7232, 0.5553, 0.9491], ["O", 0.9506, 0.489, 0.4583], ["O", 0.051, 0.9858, 0.7043], ["Mg", 0.8661, 0.3337, 0.3849], ["Nb", 0.5452, 0.0802, 0.7366], ["O", 0.6581, 0.3609, 0.7705], ["O", 0.4809, 0.2313, 0.6956], ["O", 0.8639, 0.3987, 0.2258], ["Nb", 0.7422, 0.9141, 0.6261], ["O", 0.6993, 0.3203, 0.0464], ["O", 0.8828, 0.9619, 0.5366], ["Mg", 0.0469, 0.1504, 0.7566], ["Nb", 0.0071, 0.2423, 0.9887], ["Nb", 0.5726, 0.6345, 0.0029], ["O", 0.4011, 0.0035, 0.8293], ["O", 0.4858, 0.4941, 0.9552], ["O", 0.6971, 0.0945, 0.6583], ["O", 0.4405, 0.2385, 0.9622], ["N", 0.6943, 0.5327, 0.4943]]}, "structure_after_r2scan": {"lattice_angstrom": [[11.148, -0.083, 0.108], [-0.083, 11.083, 0.139], [0.108, 0.139, 11.623]], "sites_fractional": [["O", 0.4303, 0.0246, 0.6044], ["O", 0.469, 0.7344, 0.9133], ["Nb", 0.8296, 0.6202, 0.5048], ["O", 0.0348, 0.2608, 0.3485], ["Mg", 0.3585, 0.5948, 0.8676], ["Mg", 0.4359, 0.8386, 0.2133], ["Mg", 0.7584, 0.1279, 0.4944], ["Mg", 0.741, 0.1898, 0.1691], ["O", 0.3706, 0.9001, 0.3577], ["Nb", 0.1395, 0.2191, 0.4789], ["O", 0.6324, 0.5122, 0.1582], ["Mg", 0.35, 0.7298, 0.4273], ["Nb", 0.9605, 0.0768, 0.2753], ["O", 0.92, 0.4128, 0.9854], ["Mg", 0.5464, 0.1038, 0.0309], ["Mg", 0.4899, 0.937, 0.4736], ["Mg", 0.6206, 0.3503, 0.5957], ["O", 0.2286, 0.199, 0.7538], ["O", 0.4904, 0.484, 0.6272], ["Mg", 0.482, 0.3563, 0.8218], ["O", 0.258, 0.7055, 0.7647], ["Mg", 0.3869, 0.4555, 0.4954], ["O", 0.604, 0.645, 0.7406], ["Mg", 0.3027, 0.1476, 0.8977], ["O", 0.3174, 0.4349, 0.7993], ["O", 0.4925, 0.3161, 0.435], ["Mg", 0.9132, 0.389, 0.6091], ["Nb", 0.5675, 0.6336, 0.5761], ["O", 0.5065, 0.687, 0.141], ["O", 0.1955, 0.0826, 0.5544], ["O", 0.7173, 0.0518, 0.0764], ["O", 0.7994, 0.859, 0.7756], ["O", 0.3257, 0.6719, 0.267], ["Mg", 0.3383, 0.1674, 0.6169], ["O", 0.6909, 0.7835, 0.9886], ["O", 0.1379, 0.3302, 0.0586], ["O", 0.0561, 0.3299, 0.8201], ["O", 0.9399, 0.9233, 0.9848], ["O", 0.1999, 0.882, 0.9226], ["Mg", 0.6951, 0.6602, 0.248], ["Mg", 0.941, 0.7544, 0.2332], ["Mg", 0.1013, 0.5597, 0.384], ["Nb", 0.1955, 0.3708, 0.7122], ["Nb", 0.0671, 0.9291, 0.5676], ["N", 0.7271, 0.7532, 0.5664], ["O", 0.1381, 0.5087, 0.2222], ["O", 0.4828, 0.9473, 0.0823], ["O", 0.8387, 0.6391, 0.1339], ["Mg", 0.7497, 0.87, 0.3716], ["N", 0.3915, 0.395, 0.2065], ["Mg", 0.6484, 0.8987, 0.1146], ["Mg", 0.2553, 0.4469, 0.1004], ["Nb", 0.7963, 0.4693, 0.0882], ["O", 0.2224, 0.8462, 0.5752], ["O", 0.8854, 0.9271, 0.2618], ["O", 0.5499, 0.1985, 0.1988], ["O", 0.0692, 0.0231, 0.402], ["O", 0.6401, 0.098, 0.874], ["Mg", 0.7104, 0.5194, 0.7855], ["Mg", 0.9033, 0.7195, 0.733], ["O", 0.86, 0.5404, 0.6967], ["Nb", 0.1616, 0.6683, 0.6276], ["O", 0.4582, 0.7694, 0.5602], ["Mg", 0.2338, 0.9991, 0.3134], ["O", 0.8271, 0.7011, 0.3559], ["O", 0.8162, 0.1566, 0.3304], ["O", 0.049, 0.7642, 0.087], ["O", 0.782, 0.2968, 0.5301], ["O", 0.0918, 0.7208, 0.306], ["Mg", 0.5238, 0.355, 0.0742], ["O", 0.0262, 0.2493, 0.601], ["N", 0.0111, 0.7504, 0.5909], ["O", 0.2614, 0.846, 0.1275], ["Mg", 0.367, 0.8694, 0.6824], ["Mg", 0.0398, 0.3602, 0.2035], ["O", 0.2348, 0.6025, 0.4925], ["O", 0.126, 0.1076, 0.9572], ["Mg", 0.803, 0.0178, 0.9306], ["O", 0.66, 0.975, 0.4708], ["O", 0.9799, 0.6683, 0.8729], ["N", 0.103, 0.5164, 0.6864], ["O", 0.2846, 0.1722, 0.3402], ["Nb", 0.4296, 0.2609, 0.2981], ["Mg", 0.7352, 0.2538, 0.8832], ["Mg", 0.3759, 0.8794, 0.9709], ["O", 0.4814, 0.594, 0.4187], ["Nb", 0.192, 0.69, 0.174], ["Mg", 0.6292, 0.7938, 0.8282], ["Mg", 0.1419, 0.7145, 0.9091], ["Mg", 0.8767, 0.7429, 0.991], ["O", 0.1115, 0.0152, 0.1848], ["N", 0.9464, 0.1815, 0.1314], ["O", 0.2389, 0.6091, 0.0177], ["Nb", 0.0973, 0.9404, 0.0359], ["Mg", 0.9822, 0.4959, 0.8335], ["O", 0.8936, 0.1688, 0.8788], ["O", 0.5757, 0.9011, 0.7132], ["Mg", 0.4608, 0.5553, 0.2565], ["O", 0.6295, 0.8221, 0.265], ["N", 0.2503, 0.3333, 0.5443], ["O", 0.7278, 0.5595, 0.9479], ["O", 0.9522, 0.4912, 0.4608], ["O", 0.0457, 0.9837, 0.709], ["Mg", 0.8643, 0.3411, 0.3848], ["Nb", 0.5405, 0.0736, 0.7425], ["O", 0.6601, 0.3588, 0.7735], ["O", 0.482, 0.229, 0.6964], ["O", 0.8611, 0.4018, 0.2246], ["Nb", 0.7418, 0.9158, 0.6268], ["O", 0.7018, 0.3197, 0.0439], ["O", 0.8829, 0.9724, 0.542], ["Mg", 0.0444, 0.1521, 0.7593], ["Nb", 0.0125, 0.2411, 0.991], ["Nb", 0.5749, 0.6348, 0.0076], ["O", 0.404, 0.0064, 0.8401], ["O", 0.4872, 0.495, 0.9551], ["O", 0.6953, 0.0891, 0.6549], ["O", 0.4429, 0.2392, 0.9624], ["N", 0.6968, 0.5256, 0.5041]]}, "run_times": ["r²SCAN and HSE06 on the channel's crystal in our DFT code (4 atoms): 11 s on 16 vCPUs (Intel Xeon).", "melt, quench and vibrations of the glass with PET-MAD, 6 runs (119 atoms): 837 to 2,247 s each on 4 vCPUs (AMD EPYC, Intel Xeon).", "r²SCAN relaxation of the glass in our DFT code, 6 runs (119 atoms): 185 to 485 s each on 16 vCPUs (AMD EPYC, Intel Xeon).", "levels of the glass in our DFT code, once with HSE06 and twice with dielectric-dependent PBE0, 6 runs (119 atoms): 297 to 604 s each on 16 vCPUs (AMD EPYC, Intel Xeon).", "melt and quench of the insulator on the channel with PET-MAD, 10 runs (303 atoms): 1,138 to 1,706 s each on 16 vCPUs (AMD EPYC, Intel Xeon).", "r²SCAN relaxation of the stack in our DFT code, 10 runs (393 atoms): 317 to 903 s each on 16 vCPUs (AMD EPYC, Intel Xeon)."]}